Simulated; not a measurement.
{"formula": "Cr2IrB2", "space_group": "Immm", "property": "Mössbauer parameters", "of": {"nucleus": "193Ir"}, "method": {"name": "r²SCAN", "program": "dft", "known_error": "These runs use the DFT code's usual PAW data, as the ground state did."}, "notes": ["The hyperfine field rests on the calculated magnetic order, leaves out its orbital and dipolar parts, which can be as large, and isn't given as a value. It has hardly been tested at this nucleus, and may be several times off.", "Spin–orbit coupling is left out, which can move the gradients at and beside Ir. In our tests it moved some heavy elements' by next to nothing, and Bi's in Bi₂Se₃ by over half.", "The gradients are those of the magnetic state, whose order, uneven filling of the orbitals or slight distortion can give a site a gradient or an asymmetry that the structure's symmetry forbids.", "The remaining notes are on the crystal's structure and ground state.", "r²SCAN puts the magnetic metals Cr, Fe and Co too low in energy beside many of their compounds, so one that has been made can seem unstable, most of all where that element is among its competing phases.", "r²SCAN can give a metal moments that are too large, or that the real one lacks, and can choose the wrong order.", "r²SCAN's large moments on Cr made several metals' volumes over 5% too large in our tests."], "structure": {"cell": {"a": 3.355, "b": 4.532, "c": 6.952}, "sites": [["Cr", "4i", 0, 0, 0.2966], ["Ir", "2b", 0, 0.5, 0.5], ["B", "4g", 0, 0.3079, 0]], "relaxed_in": "r²SCAN", "starting_structure": "a guess, made by putting other elements into a known structure and scaling its cell"}, "values": {"sites": {"Ir": {"isomer_shift_mm_per_s": 1.1, "quadrupole_splitting_mm_per_s": -2.86, "Vzz_1e21_V_per_m2": -17.1, "asymmetry": 0.72, "Vzz_axis": "along b", "contact_hyperfine_field_T": null}}}, "ground_state": {"method": "r²SCAN", "program": "dft", "energy_above_hull_meV_per_atom": 100, "magnetic_order": "antiferromagnetic"}, "notes_on_the_results": {"notes": ["The parameters are for atoms at rest. Velocities are for the γ ray of 73 keV. The splitting has the sign of eQVzz, for the ground level's tabulated quadrupole moment Q of +751 mb (Stone, IAEA, INDC(NDS)-0833, 2021).", "At Ir the calculation gives a contact hyperfine field of size 2.9 T.", "By Löwdin's projections in the DFT code, Ir's d orbitals hold 7.82 electrons, and dxy + dx²−y² − (dxz + dyz)/2 − dz² is +0.12, with z along the axis of Vzz. These counts move charge from anions to cations, so they compare only between sites with like neighbours, and to about 0.03 electron. A positive imbalance makes Vzz more positive, but uneven p orbitals, which aren't counted, often outweigh it.", "The isomer shift is against Ir metal, from the density at the nucleus by a straight line that is fitted to the measured shifts of 7 sites. So few sites make the known error itself unsure, and five of them are complex ions, which we calculated in salts of our own choice.", "The remaining notes are on the crystal's structure and ground state.", "Another structure of this formula, one from the Materials Project in space group Cmcm, lies 98 meV per atom below the crystal."]}, "run_times": {"this_property": ["r²SCAN single point with electric field gradients (10 atoms, 3,780 k-points, spin-polarised): 67 s on 16 vCPUs (Intel Xeon).", "r²SCAN single point with electric field gradients on a coarser k-mesh as a check (10 atoms, 1,764 k-points, spin-polarised): 87 s on 4 vCPUs (Intel Xeon).", "r²SCAN single point (10 atoms, 800 k-points, spin-polarised): 35 s on 16 vCPUs (AMD EPYC).", "Together these used 33 vCPU-minutes."]}}